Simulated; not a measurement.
{"formula": "MnZrO3", "space_group": "R3c", "property": "refractive index and optical absorption", "method": {"name": "r²SCAN+U by independent particles, moved to HSE06's gap, without excitons, local fields, phonons or spin–orbit coupling", "program": "dft", "known_error": "We have no test on magnets, and in our tests on 54 other crystals with direct gaps over 1.2 eV, it missed the refractive index measured below the gap by 3% on average."}, "notes": ["In a magnet one shift for all transitions is crude, and those within an ion's own shell, which colour many such crystals, are missing.", "The onsets share the error of HSE06's gap. We have no test on such salts of divalent manganese, and in our tests on ten ionic halides without moments, to which it gave 4 to 6 eV, HSE06 was 1.1 to 2.6 eV narrower than the measured band gap.", "Coordinates of k are in the reciprocal axes of the conventional cell.", "The remaining notes are on the crystal's structure and ground state.", "In our tests on oxides of divalent Mn or Ni, the gap in r²SCAN with a U was mostly too narrow, by up to 1.8 eV.", "r²SCAN+U can choose the wrong magnetic order, or give one to a crystal that really has none."], "values": {"refractive_index_at_long_wavelengths": 2.06, "electronic_permittivity": 4.25, "refractive_index_at_589_nm": 2.11, "refractive_index_at_589_nm_by_polarisation": {"across c": 2.13, "along c": 2.08}, "birefringence_at_long_wavelengths": 0.048, "birefringence_at_589_nm": 0.051, "abbe_number": 31, "onset_of_direct_absorption_at_1_per_μm_eV": 4.63, "onset_above_band_gap_eV": 0.05, "onset_of_direct_absorption_at_10_per_μm_eV": 4.69, "direct_absorption_at_589_nm_per_μm": 0, "efficiency_of_an_ideal_solar_cell_0.5_μm_thick_by_direct_absorption_percent": 0.0}, "structure": {"cell": {"a": 5.41, "c": 14.456}, "sites": [["Mn", "6a", 0, 0, 0], ["Zr", "6a", 0, 0, 0.2165], ["O", "18b", 0.044, 0.3547, 0.2825]], "relaxed_in": "r²SCAN+U (U = 1.7 eV on Mn)", "starting_structure": "a calculated one from the Materials Project"}, "ground_state": {"method": "r²SCAN+U", "program": "dft", "energy_above_hull_meV_per_atom": 28, "magnetic_order": "antiferromagnetic"}, "notes_on_the_results": {"notes": ["Every transition is moved up by 0.95 eV, which makes the least direct gap 4.60 eV, as in HSE06. That is also its band gap, to within 0.02 eV.", "The transition across r²SCAN+U's least direct gap, at a point near k = (0, 0, 0.1), is weak: its Kane energy 2|p|²/m is 0.14 eV, as a mean over polarisations (0.20 across c and 0.00 along c). The first transition at that point whose mean Kane energy is 1 eV or more lies 0.27 eV higher. But absorption is strong just above that gap, so the transition across the least direct gap doesn't describe the edge.", "The polarisations' onsets lie close together: their spread, from where one reaches 1 per μm to where all do, is 0.01 eV.", "Up to 12 eV, the mean ε₂, smoothed by 0.1 eV, has 5 peaks, of which the lowest in energy and the most prominent are 2.4 at 4.9 eV, 3.3 at 6.1 eV, 5.7 at 8.4 eV and 4.9 at 11.0 eV."]}, "run_times": {"this_property": ["HSE06 single point with band energies (10 atoms, 50 k-points, bands at 7 k-points, spin-polarised): 18 s on 16 vCPUs (AMD EPYC).", "r²SCAN+U single point with independent-particle optics (10 atoms, 7×7×7 k-mesh, 49 empty bands, k·p interpolation between the k-points, spin-polarised): 21 min on 4 vCPUs (AMD EPYC).", "r²SCAN+U single point with independent-particle optics (10 atoms, 7×7×7 k-mesh, 1 k-point for the optics, 37 empty bands, spin-polarised): 24 s on 16 vCPUs (AMD EPYC).", "Together these used 94 vCPU-minutes."]}}